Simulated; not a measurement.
{"formula": "BaAgInP2", "space_group": "C2/m", "property": "spin–orbit splittings at the band edges", "method": {"name": "r²SCAN with spin–orbit coupling", "program": "dft", "known_error": "In our tests on 11 semiconductors with no atom heavier than tellurium, r²SCAN's split-off energies were typically 5% under the measured ones (in Carrier and Wei, arXiv:cond-mat/0403409), while its gaps are usually too narrow, and its spin splittings have had only one test against measurement (Sakano et al., arXiv:1205.3005)."}, "notes": ["The bands, and so the gap, were made self-consistent with spin–orbit coupling, with no atom moved.", "The crystal has an inversion, which with time reversal keeps every level twofold, so no band's spins are split.", "Coordinates of k are in the reciprocal axes of the conventional cell."], "caution": "The crystal's structure or ground state is in some doubt; see the notes after the results.", "structure": {"cell": {"a": 13.183, "b": 4.313, "c": 9.307, "beta": 98.81}, "sites": [["Ba", "4i", 0.1623, 0, 0.1828], ["Ag", "4i", 0.163, 0, 0.5649], ["In", "4i", 0.4433, 0, 0.3094], ["P", "4i", 0.1253, 0, 0.8356], ["P", "4i", 0.3697, 0, 0.5804]], "relaxed_in": "r²SCAN+rVV10", "starting_structure": "a calculated one from the Alexandria database"}, "values": {"r²SCAN_gap_without_the_coupling_eV": 0.36, "r²SCAN_gap_with_the_coupling_eV": 0.36, "valence_top_at": "zone-boundary point k = (0, 0, 0.5)", "conduction_bottom_at": "Γ", "valence_spin_splitting_meV": 0, "valence_spin_splitting_coefficient_α_eV_Å": 0, "conduction_spin_splitting_meV": 0, "conduction_spin_splitting_coefficient_α_eV_Å": 0}, "ground_state": {"method": "r²SCAN+rVV10", "program": "dft", "energy_above_hull_meV_per_atom": 99, "magnetic_order": "none"}, "notes_on_the_results": {"notes": ["Without the coupling, neither edge is a threefold level that lies clear of the other bands, so no split-off energy is given.", "The remaining notes are on the crystal's structure and ground state.", "In r²SCAN+rVV10, a gap as narrow as this crystal's is often half the real one, or less."]}, "run_times": {"this_property": ["r²SCAN single point, 2 runs (10 atoms): 9 s (48 k-points) and 17 s (162 k-points) on 4 vCPUs (AMD EPYC).", "r²SCAN single point with band energies, 2 runs (10 atoms, 108 k-points): 7 s (bands at 50 k-points) and 17 s (bands at 139 k-points) on 16 vCPUs (AMD EPYC).", "r²SCAN single point with band energies (10 atoms, 108 k-points, bands at 10 k-points): 11 s on 4 vCPUs (AMD EPYC).", "r²SCAN+SOC single point with band energies (10 atoms, 60 k-points, with a search for the band edges over many further k-points): 16 s on 16 vCPUs (AMD EPYC).", "Together these used 13 vCPU-minutes."]}}